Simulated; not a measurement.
{"formula": "CaFeIr", "space_group": "Imma", "property": "electric field gradients and quadrupole couplings", "method": {"name": "r²SCAN", "program": "dft", "known_error": "These runs use the DFT code's usual PAW data, as the ground state did."}, "notes": ["The gradients are for atoms at rest. Vzz is the tensor's principal value of largest size. A coupling is the size of eQVzz/h, for the isotope's tabulated quadrupole moment Q (Stone, IAEA, INDC(NDS)-0833, 2021).", "Spin–orbit coupling is left out, which can move the gradients at and beside Ir. In our tests it moved some heavy elements' by next to nothing, and Bi's in Bi₂Se₃ by over half.", "The remaining notes are on the crystal's structure and ground state.", "r²SCAN puts the magnetic metals Cr, Fe and Co too low in energy beside many of their compounds, so one that has been made can seem unstable, most of all where that element is among its competing phases.", "r²SCAN can give a metal moments that are too large, or that the real one lacks, and can choose the wrong order."], "caution": "Some of these results are doubtful; see the notes after them.", "values": {"sites": {"Ca": {"Vzz_1e21_V_per_m2": -0.26, "asymmetry": 0.58, "isotope": "43Ca", "quadrupole_coupling_size_MHz": 0.254, "highest_NQR_line_MHz": 0.052}, "Fe": {"Vzz_1e21_V_per_m2": -7.34, "asymmetry": 0.52}, "Ir": {"Vzz_1e21_V_per_m2": -30.4, "asymmetry": 0.38, "isotope": "191Ir", "quadrupole_coupling_size_MHz": 599, "highest_NQR_line_MHz": 307}}}, "structure": {"cell": {"a": 5.186, "b": 5.569, "c": 7.213}, "sites": [["Ca", "4e", 0, 0.25, 0.629], ["Fe", "4c", 0.25, 0.25, 0.25], ["Ir", "4a", 0, 0, 0]], "relaxed_in": "r²SCAN", "starting_structure": "a calculated one from the Alexandria database"}, "ground_state": {"method": "r²SCAN", "program": "dft", "energy_above_hull_meV_per_atom": 51, "magnetic_order": "antiferromagnetic"}, "notes_on_the_results": {"notes": ["By Löwdin's projections in the DFT code, Ir's d orbitals hold 8.19 electrons, and dxy + dx²−y² − (dxz + dyz)/2 − dz² is +0.19, with z along the axis of Vzz. These counts move charge from anions to cations, so they compare only between sites with like neighbours, and to about 0.03 electron. A positive imbalance makes Vzz more positive, but uneven p orbitals, which aren't counted, often outweigh it.", "The gradient at Ir is less sure than the known error says.", "At Ca and Fe, a coarser mesh of k-points may change the gradient by up to a quarter, or by 0.04 × 10²¹ V/m² where it is small.", "The gradients are those of the magnetic state, whose order, uneven filling of the orbitals or slight distortion can give a site a gradient or an asymmetry that the structure's symmetry forbids. Where it makes a site's atoms differ, the largest is given. Vzz runs from −30.4 to −27.1 at Ir. An NQR line leaves out the hyperfine field of that order, which would split it.", "The remaining notes are on the crystal's structure and ground state.", "In its magnetic order, a distortion strains the crystal by up to 0.7%, which is averaged out in the structure that is given."]}, "run_times": {"this_property": ["r²SCAN single point with electric field gradients (12 atoms, 864 k-points, spin-polarised): 6.5 min on 16 vCPUs (Intel Xeon).", "r²SCAN single point with electric field gradients on a coarser k-mesh as a check (12 atoms, 480 k-points, spin-polarised): 1.8 min on 16 vCPUs (Intel Xeon).", "r²SCAN single point (12 atoms, 500 k-points, spin-polarised): 75 s on 16 vCPUs (Intel Xeon).", "Together these used 2.6 vCPU-hours."]}}